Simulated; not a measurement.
{"formula": "Ba2YUS6", "space_group": "P2_1/c", "property": "altermagnetism and spin splitting", "method": {"name": "r²SCAN+rVV10", "program": "dft", "known_error": "Its classing of a given order agreed with a second analysis for all 137 antiferromagnets in our tests, so it is as sure as the calculated order and structure."}, "notes": ["The values leave out spin–orbit coupling.", "The remaining notes are on the crystal's structure and ground state.", "A partly filled 5f shell has several states in r²SCAN, and a calculation can end in one that is up to 0.1 eV per atom above the lowest, with another gap and another ranking of the magnetic orders.", "The moments on uranium are the spins alone, without the orbital moment, which opposes the spin and is usually as large or larger. The real moments on uranium, and their order, may be quite different, or they may vanish.", "r²SCAN puts the filled 5f levels of uranium too high and the empty ones too low, so the real gap may be much wider than r²SCAN's.", "With spin–orbit coupling a gap in r²SCAN+rVV10 is usually too narrow, so it needn't be nearer the real one than the gap without.", "r²SCAN+rVV10 can choose the wrong magnetic order, or give one to a crystal that really has none."], "caution": "The crystal's structure or ground state is in some doubt; see the notes after the results.", "structure": {"cell": {"a": 7.168, "b": 7.399, "c": 12.529, "beta": 124.9}, "sites": [["Ba", "4e", 0.2658, 0.0605, 0.7498], ["Y", "2a", 0, 0, 0], ["U", "2d", 0.5, 0, 0.5], ["S", "4e", 0.1704, 0.0169, 0.2546], ["S", "4e", 0.2501, 0.6988, 0.0432], ["S", "4e", 0.3473, 0.2086, 0.0446]], "relaxed_in": "r²SCAN+rVV10", "starting_structure": "a calculated one from the Alexandria database"}, "values": {"is_altermagnet": false, "largest_spin_moment_within_a_sphere_μB": 1.16, "best_other_order_less_best_altermagnet_meV_per_magnetic_atom": -1.0}, "ground_state": {"method": "r²SCAN+rVV10", "program": "dft", "energy_above_hull_meV_per_atom": 0, "magnetic_order": "antiferromagnetic"}, "notes_on_the_results": {"notes": ["In the calculated order, spins are opposed in all of the U–U pairs at 7.17 Å and in half at 7.28 Å. The real crystal's pattern can be another.", "It isn't an altermagnet, since a translation takes one spin's atoms to the other's, which makes the two spins' bands the same at every k-point. Of the orders that were searched, the best altermagnet lies 1 meV per U higher. That compares the best order of each sort on the structure and k-points of the search's rougher runs, and so leaves out what each gains by relaxing.", "The remaining notes are on the crystal's structure and ground state.", "The spins lie 7.2 Å or more apart and hardly couple, so they would be paramagnetic at all but the lowest temperatures.", "The ground state's band edges weren't searched for again with spin–orbit coupling, so its gap with that may be too wide."]}}